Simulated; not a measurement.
{"formula": "Ca4YIn5", "space_group": "P4/mmm", "property": "Bader charges", "method": {"name": "r²SCAN, with Bader's analysis of the density", "program": "our DFT code", "known_error": "In our tests on over 100 crystals, our DFT code's and VASP's mean charges of an element differed by 0.01 e in the median, and by about 0.3 e at most, in perchlorates, where our DFT code's match a calculation with all the electrons."}, "notes": ["A Bader charge is not an oxidation state: in a salt it's usually smaller, and in an alloy it also counts how the atoms share the space.", "Our own script averages the atoms' charges, and gives any maximum of the density on a bond between two like atoms of a non-metal or metalloid to those atoms.", "Electrons between the atoms, as in an electride, count as an atom's unless the density has a maximum there."], "values": {"mean_charges_e": {"Ca": 1.31, "Y": 1.43, "In": -1.33}, "mean_basin_volumes_Å3": {"Ca": 15.5, "Y": 18.8, "In": 39.6}}, "structure": {"cell": {"a": 3.817, "c": 19.151}, "sites": [["Ca", "2g", 0, 0, 0.1976], ["Ca", "2g", 0, 0, 0.3988], ["Y", "1a", 0, 0, 0], ["In", "1d", 0.5, 0.5, 0.5], ["In", "2h", 0.5, 0.5, 0.0952], ["In", "2h", 0.5, 0.5, 0.2976]], "relaxed_in": "r²SCAN", "starting_structure": "a calculated one from the Alexandria database"}, "ground_state": {"method": "r²SCAN", "program": "our DFT code", "energy_above_hull_meV_per_atom": 7, "magnetic_order": "none"}, "run_times": {"this_property": ["Our DFT code, r²SCAN single point with Bader charges (10 atoms, 324 k-points): 24 s on 4 vCPUs (AMD EPYC)."]}}